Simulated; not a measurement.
{"formula": "Bi4Ta2O11", "space_group": "P-1", "property": "point defect", "of": {"defect": "Bi vacancy", "site": ["Bi", "2i", 0.2644, 0.3749, 0.0196]}, "method": {"name": "HSE06 supercell at one k-point, with the atoms held where r²SCAN left them after a search in PBEsol, and corrected for its size", "program": "VASP 6.6.1, with our DFT code for the band gap and the permittivities, and pydefect 0.10.1 for the correction", "known_error": "This sort of defect wasn't checked systematically, but donors' levels deeper than 0.1 eV were 0.3 eV from measured ones on average, and anion vacancies' 0.5 eV."}, "notes": ["At a charge of −1 or above, the vacancy's holes can bond the anions around it in many ways. So further starting structures brought those anions together, or moved one towards the empty site. The most promising new structures, if any, were also relaxed in r²SCAN, and count where it finds them clearly lower. A still lower one isn't ruled out.", "In such a compound of Bi and Ta, HSE06's gap may be too wide as well as too narrow, and the levels' depths err with it.", "The remaining notes are on the crystal's structure and ground state.", "With spin–orbit coupling a gap in r²SCAN is usually too narrow, so it needn't be nearer the real one than the gap without."], "caution": "Some of these results are doubtful; see the notes after them.", "values": {"host_band_gap_eV": 4.06, "stable_charges": null, "transition_levels": [{"charges": "+1/-3", "above_valence_band_eV": null, "below_conduction_band_eV": null}]}, "structure": {"cell": {"a": 6.613, "b": 7.668, "c": 9.942, "alpha": 79.01, "beta": 89.57, "gamma": 89.87}, "sites": [["Bi", "2i", 0.0679, 0.0488, 0.3169], ["Bi", "2i", 0.1096, 0.5459, 0.3317], ["Bi", "2i", 0.2491, 0.8732, 0.023], ["Bi", "2i", 0.2644, 0.3749, 0.0196], ["Ta", "2i", 0.4105, 0.2024, 0.6906], ["Ta", "2i", 0.4155, 0.703, 0.6865], ["O", "2i", 0.0408, 0.0875, 0.1049], ["O", "2i", 0.0947, 0.6131, 0.118], ["O", "2i", 0.1316, 0.2576, 0.651], ["O", "2i", 0.1315, 0.6565, 0.673], ["O", "2i", 0.2832, 0.2691, 0.2623], ["O", "2i", 0.2862, 0.8542, 0.2629], ["O", "2i", 0.3428, 0.9464, 0.713], ["O", "2i", 0.3884, 0.1754, 0.8947], ["O", "2i", 0.4123, 0.6335, 0.9014], ["O", "2i", 0.4821, 0.4537, 0.685], ["O", "2i", 0.4941, 0.7823, 0.4998]], "relaxed_in": "r²SCAN", "starting_structure": "a calculated one from the Materials Project"}, "ground_state": {"method": "r²SCAN", "program": "our DFT code", "energy_above_hull_meV_per_atom": 0, "magnetic_order": "none"}, "notes_on_the_results": {"notes": ["Charges from +1 to −3 were calculated, in a supercell of 68 atoms whose images lie 10.1 Å apart. There, at one mean-value k-point, away from Γ, VASP relaxed 53 defect structures with PBEsol, and then, with r²SCAN, the best at each charge that the defect held. A relaxation stops, often at its first step in the second functional, once it is predicted to gain under 4 meV more in the first or 8 meV in the second, and that gain is counted. One that runs out of steps may have up to 50 meV left. The size correction (after Kumagai and Oba) uses a static permittivity of 33 to 89 by axis. Of three sites it is on the one that is lowest at a charge of −3, by 0.18 and 0.37 eV in PBEsol. Its other charges were started only there, and on another site its levels may differ. Of the four sites that Bi has, only three were calculated.", "VASP then ran HSE06 on four of the defect's structures and on the perfect cell, with the atoms held. Those are the states that were stable in r²SCAN or might become so, and the hybrid hasn't tested any other charge. The valence-band top is the perfect cell's highest level, moved by r²SCAN's step from its k-point to the true top, and the gap of 4.1 eV is HSE06's by our DFT code. These values leave out spin–orbit coupling, which narrows the ground state's gap by 0.38 eV.", "As the Fermi level rises through the gap, the defect's charge seems to go from +1 to −3. (+1/−3) isn't settled: at a charge of −2, the search for a trapped hole found only one that has at most a quarter of its orbital on any one atom, and whose depth this method can't give. Such a carrier can still be a small polaron that one atom shares with its neighbours. By r²SCAN or r²SCAN+rVV10, with the self-interaction taken out, most that we examined had over two thirds of their orbital on seven atoms. Whatever that state's energy, the charges −1 and −3 cross 0.87 eV above the valence-band top and 3.19 eV below the conduction-band bottom. The charge of +1 may not be stable at all, since the state at a charge of −2 may lie lower.", "Counting from the valence-band top, the study from r²SCAN's energies, in the same gap, has (+1/−3) unsettled at 0.99 eV. Not all of that study's levels are settled.", "At a charge of −3, its 7 nearest O (at first 2.28 to 2.74 Å away) move by 0.1 to 0.4 Å outwards. At a charge of +1, its 7 nearest O (at first 2.28 to 2.74 Å away) move by 0.1 to 0.4 Å outwards.", "These further numbers aren't settled. By HSE06's own states, at +1, 0, −1 and −3, (+1/−3) lies 0.90 eV above the valence-band top.", "The study in r²SCAN has these doubts, which the hybrid hasn't tested. With the Fermi level at the valence-band top, Ta on Bi's site and a distant vacancy of Ta together cost 1.3 eV less, so there this vacancy may turn into such a pair.", "The remaining notes are on the crystal's structure and ground state.", "The ground state's band edges weren't searched for again with spin–orbit coupling, so its gap with that may be too wide.", "Without spin–orbit coupling, a wide gap in r²SCAN of an oxide of Bi is typically within about 10% of the measured edge of absorption."]}, "run_times": {"this_property": ["Our DFT code, r²SCAN single point (34 atoms, 18 k-points): 9 s on 16 vCPUs (AMD EPYC).", "Our DFT code, HSE06 single point with band energies (34 atoms, 18 k-points, bands at 2 k-points): 4.4 min on 16 vCPUs (AMD EPYC).", "Our DFT code, r²SCAN single point with band energies (34 atoms, 48 k-points, bands at 4 k-points): 16 s on 16 vCPUs (AMD EPYC).", "Our DFT code, r²SCAN DFPT Γ-point phonons, permittivity and Born charges with their ground state (34 atoms, 18 k-points, further k-points of its own for the field's response): 2.5 min on 16 vCPUs (AMD EPYC).", "pydefect, finite-size charge corrections, 65 runs: 2 to 8 s each on 4 vCPUs, summing to 3.1 min.", "Its runs, timed or not, include those on the perfect crystal, and the semilocal search for the defect's structures."]}}